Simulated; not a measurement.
{"formula": "RbCeSeS", "space_group": "R3m", "property": "orbital make-up of the electronic states", "method": {"name": "r²SCAN+rVV10, with Löwdin's projections of the states", "program": "our DFT code", "known_error": "In our tests on 61 crystals, our DFT code and VASP agreed within 0.05 eV on a centre and 1 point on a share nine times in ten, but another choice of orbitals often changes a share by 10 to 60% of itself, and typically moves a centre by 0.1 eV, or by 0.3 for an early metal's d and 0.7 for a metal's p."}, "notes": ["Our DFT code projects the states on free atoms' orbitals, made orthogonal by Löwdin's method, and our own script averages over energy, so counts and shares are approximate.", "A shell's centre is the mean energy of the middle 80% of its filled states, over all its element's atoms, and its marks are the means around their 10% and 90% points. Its count includes its share of the bonds, so a formally empty shell has one too.", "Energies are from the valence-band top, and states are counted down to −12 eV, or −17 for Rb 4p, Ce 5d, Se 4p and S 3p. A shell may have gaps between its marks, so its centre is a mean and needn't be a level. Weight in a distant band can pull a mark far out, and the centre too.", "The shares of the highest filled and the lowest empty state are means over any states that are degenerate with them. Those within 0.3 eV can differ, since a flatter band nearby can outweigh that state.", "The rest of the states lies in shells that aren't named, such as most elements' outer s, or in no orbital, as between the atoms. Most metals' empty p shells aren't projected on, so their neighbours' counts and shares take in part of that weight.", "The d shell of Ce is wide enough to take in part of the neighbours' states, so its weight in the filled states can be too high.", "These states are calculated without spin–orbit coupling, which would split Ce 4f, Rb 4p and Se 4p.", "The remaining notes are on the crystal's structure and ground state.", "r²SCAN leaves the 4f electron of trivalent Ce at the Fermi level, which can make an insulator a metal. A partly filled 4f shell has several states in r²SCAN, and a calculation can end in one that is up to 0.1 eV per atom above the lowest.", "r²SCAN+rVV10 can choose the wrong magnetic order, or give one to a crystal that really has none."], "caution": "The crystal's structure or ground state is in some doubt; see the notes after the results.", "values": {"filled_shells": {"Rb 4p": {"electrons_per_atom": 6.0, "centre_eV": -11.73, "lower_mark_eV": -12.2, "upper_mark_eV": -11.5}, "Ce 5d": {"electrons_per_atom": 1.7, "centre_eV": null, "lower_mark_eV": null, "upper_mark_eV": -2.5}, "Ce 4f": {"electrons_per_atom": 1.2, "centre_eV": -0.28, "lower_mark_eV": -2.3, "upper_mark_eV": 0.0}, "Se 4p": {"electrons_per_atom": 4.8, "centre_eV": -2.6, "lower_mark_eV": -3.6, "upper_mark_eV": -2.0}, "S 3p": {"electrons_per_atom": 4.9, "centre_eV": -3.02, "lower_mark_eV": -3.7, "upper_mark_eV": -2.1}}, "shares_within_0.3_eV_of_the_valence_band_top_percent": {"Ce 4f": 99}, "shares_within_0.3_eV_of_the_conduction_band_bottom_percent": {"Ce 4f": 88, "Ce 5d": 8, "Se 4p": 1, "S 3p": 1, "the rest": 3}, "shares_of_the_highest_filled_state_percent": {"Ce 4f": 100}, "shares_of_the_lowest_empty_state_percent": {"Ce 5d": 69, "Ce 4f": 6, "S 3p": 4, "Se 4p": 3, "the rest": 19}, "other_spins_edge_below_the_valence_band_top_eV": 1.73, "other_spins_edge_above_the_conduction_band_bottom_eV": 0.16, "top_and_bottom_have_opposite_spins": false}, "structure": {"cell": {"a": 4.315, "c": 23.213}, "sites": [["Rb", "3a", 0, 0, 0], ["Ce", "3a", 0, 0, 0.4947], ["Se", "3a", 0, 0, 0.2324], ["S", "3a", 0, 0, 0.765]], "relaxed_in": "r²SCAN+rVV10", "starting_structure": "a calculated one from the Open Quantum Materials Database"}, "ground_state": {"method": "r²SCAN+rVV10", "program": "our DFT code", "energy_above_hull_meV_per_atom": 4, "magnetic_order": "ferromagnetic", "kind_of_order_is_decided_in_this_method": false}, "notes_on_the_results": {"notes": ["Part of Ce 5d lies far down, among the s bands, which pull its lower mark down to −12.1 eV, and can pull its centre too, which comes out at −4.00 eV, so neither is given as a value.", "The highest energy at which Rb 4p holds most of the states is −11.27 eV, and the next band begins 7.05 eV above that.", "The remaining notes are on the crystal's structure and ground state.", "The magnetic order is undecided, since the lowest states are too close to rank with confidence.", "The gap depends on the order: in r²SCAN+rVV10 and on the same k-points, another state, with opposed spins and no net moment, has a gap that is 0.08 eV wider.", "Beside the open 4f shell of trivalent Ce, the gap in r²SCAN+rVV10 usually opens at the 4f levels, and one of this size was typically a third of HSE06's in our tests."]}, "run_times": {"this_property": ["Our DFT code, r²SCAN+rVV10 single point with density of states (4 atoms, 8×8×8 k-mesh, 15×15×15 k-mesh for the density of states, spin-polarised): 97 s on 16 vCPUs (Intel Xeon)."]}}